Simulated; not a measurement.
{"formula": "CoBe5", "space_group": "F-43m", "property": "surface energy and work function", "of": {"face": "(1 1 0)", "terminations": ["CoBe3, with 2 Be at 1.02 Å beneath it as cut", "2 Be, with CoBe3 at 1.02 Å beneath it as cut"]}, "method": {"name": "r²SCAN on a slab", "program": "dft", "known_error": "In our r²SCAN tests on four faces of Fe and Ni, work functions were 0.25 to 1.0 eV too low, and Fe's mean surface energy matched measurement; other magnets' are untested."}, "notes": ["The slab was started in the crystal's magnetic order, and no other was tried at the face.", "The surface stress is rough: in our test on one face of a metal, it went from 0.8 to 1.9 N/m with the mesh and the thickness.", "The cut breaks 55.4 Be–Be (2.03 to 2.39 Å) and 38.3 Co–Be (2.39 to 2.50 Å) bonds per nm², for the two new faces together.", "The slab's two sides differ, so its energy and stress are their means, and any pair of numbers is in the order of the terminations.", "The slab is bare and stoichiometric. A learned potential (PET-OMat) chose its cut and starting positions, from which r²SCAN relaxed it, with its middle held. A reconstruction may have been missed, and no other thickness was tried.", "The remaining notes are on the crystal's structure and ground state.", "r²SCAN puts the magnetic metals Cr, Fe and Co too low in energy beside many of their compounds, so one that has been made can seem unstable, most of all where that element is among its competing phases."], "caution": "Some of these results are doubtful; see the notes after them.", "structure": {"cell": {"a": 5.763}, "sites": [["Co", "4a", 0, 0, 0], ["Be", "4c", 0.25, 0.25, 0.25], ["Be", "16e", 0.6257, 0.6257, 0.6257]], "relaxed_in": "r²SCAN", "starting_structure": "a calculated one from the Materials Project", "slab": {"atoms": 30, "thickness_A": 10.2, "surface_cell": {"a": 4.07, "b": 5.76, "gamma": 90.0}}}, "values": {"mean_surface_energy_J_per_m2": 2.4, "work_function_eV": [4.49, 4.3], "mean_tensile_surface_stress_averaged_over_directions_N_per_m": 1.0, "outer_atoms_move_out_from_slab_middle_A": [{"Co": -0.07, "Be": {"least": -0.36, "greatest": -0.08}}, {"Be": -0.06}]}, "ground_state": {"method": "r²SCAN", "program": "dft", "energy_above_hull_meV_per_atom": 10, "magnetic_order": "ferromagnetic", "kind_of_order_is_decided_in_this_method": false}, "notes_on_the_results": {"notes": ["Those differ slightly, which adds to the error of any difference between the runs, and can by itself fail a check.", "The final run leaves forces of up to 0.48 eV/Å, so the slab isn't fully relaxed.", "The final run lies 0.04 J/m² above the end of the relaxation, so it may be in another state of its spins or orbitals, in which the atoms weren't relaxed.", "Another cut of this face gives 2.49 J/m².", "The remaining notes are on the crystal's structure and ground state.", "The magnetic order is undecided, since the lowest states are too close to rank with confidence. DFT often gives a metal weak moments that the real one lacks, so this one's may not be real."]}, "run_times": {"this_property": ["The learned potential PET-OMat, first guess at the structure, which DFT may not use (6 atoms): 7 s on 4 vCPUs (AMD EPYC).", "The learned potential PET-OMat, screening and relaxations of candidate slabs, 3 runs (at most 96 atoms): from 64 s (1 face) to 3.7 min (7 faces) on 16 vCPUs (AMD EPYC), summing to 6.0 min.", "r²SCAN relaxation in a fixed cell, 5 runs (spin-polarised, cell with vacuum): from 28 s (24 atoms, 81 k-points, 5 steps) to 57 s (48 atoms, 45 k-points, 5 steps) on 16 vCPUs (AMD EPYC), summing to 3.2 min.", "r²SCAN single point, 8 runs (spin-polarised): from 20 s (24 atoms, 196 k-points, cell with vacuum) to 76 s (48 atoms, 98 k-points, cell with vacuum) on 16 vCPUs (AMD EPYC), summing to 7.0 min.", "r²SCAN single point, 3 runs (6 atoms, spin-polarised): from 80 s (3,920 k-points) to 2.8 min (4,480 k-points) on 4 vCPUs (Intel Xeon), summing to 5.6 min.", "r²SCAN relaxation in a fixed cell (30 atoms, 63 k-points, spin-polarised, cell with vacuum, 5 steps): 4.0 min on 16 vCPUs (AMD EPYC).", "Together these used 5.7 vCPU-hours.", "These runs were for 6 cuts of its faces together."]}}